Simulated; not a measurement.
{"material": "amorphous Al₀.₉Ta₀.₁O₁.₆ on InGaSb₂", "family": "amorphous insulators on silicon, germanium and other cubic channels", "design": {"channel": "InGaSb2", "host": "Al", "guest": "Ta", "share": 0.1, "nitrogen": 0}, "what": "one periodic stack of amorphous Al₀.₉Ta₀.₁O₁.₆ and InGaSb₂(001), with two interfaces", "formula": "Al67Ga24In24Ta7O130Sb40", "method": "A stack is periodic, with two abrupt interfaces on InGaSb₂(001), and has no native oxide, interlayer, hydrogen or fixed charge. Both of the channel's faces end in Ga and In. The insulator has just enough extra anions to take the electrons of the faces' cut bonds. The channel is an unstrained, ordered cell of eight atoms, and not a random alloy. The insulator was melted and quenched between the faces by the learned potential PET-MAD, with every mass set to 25 u, under restraints that keep the channel whole, its back bonds free of anions, the anions apart and the film unpolarised. Then r²SCAN relaxed it for up to about eight steps at one k-point, with the channel's inner planes held, and lined up the two sides by the potentials at their atoms. The insulator's edges are medians over 6 cells of the glass alone, which PET-MAD quenched and r²SCAN relaxed. They are from PBE0 with 1/ε∞ of exact exchange, in one snapshot of PET-MAD's zero-point and 300 K vibrations. The channel's edges are HSE06's at r²SCAN's lattice, with the valence edge raised as spin–orbit coupling raises r²SCAN's. The code is our DFT code, but for the channel's lattice and spin–orbit shift and the glass's ε∞, which are VASP's.", "check_against_measurements": {"summary": "This method failed its check, against internal photoemission from one group on 12 channels and photoemission from seven groups on silicon. Between channels, a change in the insulator's conduction edge over the channel's valence edge was 0.68 eV off (root mean square), where 0.5 was allowed and predicting no change gives 0.70. A change of insulator was 0.69 eV off for electrons, against 0.64, and 0.87 for holes, against 0.92. Without silica, both were about twice as far off as predicting no change. Against internal photoemission, the conduction edges of insulators other than silica lay 0.5 eV too low on silicon, on average, and 0.5 eV too high on germanium. Barriers for holes were 0.7 eV too high on average, and Al₂O₃'s and HfO₂'s on silicon 0.9 to 2.3 eV too high. Nine of the alloy channels weren't compared, SiGe among them. The channel's gap, which the barrier for electrons subtracts, is unchecked, as are the density, the permittivity and the bonds.", "properties": {}}, "caveats": ["The potential feels no long-range field, and it sets where the ions near the interface end up, and so the interface's dipole. Melting eight pairs again in r²SCAN moved their mean barriers by up to 0.7 eV, and the standard errors leave that out.", "A stack has a gap if r²SCAN gives it over 0.3 eV at its one k-point. The others are averaged in, and the mean is unsound if they are the majority.", "By our own rule, a cell is partly crystallised if its cations' strongest Bragg peak is over half a perfect crystal's. Glassy ones have 0.15 to 0.4 of it, and some lie between.", "The hybrid's gaps of these glasses can miss those of real films by about 2 eV either way. Silica's is 9.9 eV against a measured 8.9 (Afanas'ev and Stesmans, 2000)."], "caution": "Some of these results are doubtful; see the notes after them.", "this_stack": {"electron_barrier_ev": 3.614, "hole_barrier_ev": 3.422, "r2scan_gap_at_one_k_point_ev": 0.822}, "mean_of_all_stacks": {"electron_barrier_ev": 3.207, "hole_barrier_ev": 3.828, "percent_with_a_gap": 100.0}, "partly_crystallised": false, "strongest_bragg_peak_of_the_cations": 0.129, "mean_atom_of_the_channel_faces": {"bonds_to_insulator_anions": 2.375, "bonds_to_insulator_cations": 0.5, "bonds_along_the_face": 0.0, "share_with_under_four_bonds": 0.0}, "largest_force_left_ev_angstrom": 0.095, "quench_ps": 13.8, "structure_from_learned_potential": {"lattice_angstrom": [[12.697, 0.0, 0.0], [0.0, 12.697, 0.0], [0.0, 0.0, 33.575]], "sites_fractional": [["Ga", 0.0636, 0.0418, 0.471], ["In", 0.2676, 0.2675, 0.4522], ["Ga", 0.021, 0.4868, 0.5043], ["In", 0.2862, 0.7742, 0.4636], ["Ga", 0.5031, 0.9663, 0.4778], ["In", 0.8063, 0.2908, 0.4791], ["Ga", 0.488, 0.4771, 0.4595], ["In", 0.7628, 0.7369, 0.4668], ["Sb", 0.101, 0.3894, 0.4277], ["Sb", 0.4017, 0.1133, 0.4245], ["Sb", 0.1211, 0.8791, 0.4255], ["Sb", 0.3919, 0.6257, 0.4182], ["Sb", 0.638, 0.3663, 0.4255], ["Sb", 0.9036, 0.1364, 0.4293], ["Sb", 0.6229, 0.8702, 0.4233], ["Sb", 0.9071, 0.6076, 0.4299], ["Ga", 0.0083, 0.2588, 0.3776], ["In", 0.2554, 0.0056, 0.378], ["Ga", 0.9938, 0.7451, 0.3796], ["In", 0.2436, 0.4964, 0.3785], ["Ga", 0.5062, 0.2485, 0.3787], ["In", 0.7577, 0.008, 0.3803], ["Ga", 0.5066, 0.7548, 0.3749], ["In", 0.7589, 0.5086, 0.3794], ["Sb", 0.1164, 0.125, 0.3309], ["Sb", 0.3836, 0.375, 0.3309], ["Sb", 0.1164, 0.625, 0.3309], ["Sb", 0.3836, 0.875, 0.3309], ["Sb", 0.6164, 0.125, 0.3309], ["Sb", 0.8836, 0.375, 0.3309], ["Sb", 0.6164, 0.625, 0.3309], ["Sb", 0.8836, 0.875, 0.3309], ["Ga", 0.0, 0.0, 0.2836], ["In", 0.25, 0.25, 0.2836], ["Ga", 0.0, 0.5, 0.2836], ["In", 0.25, 0.75, 0.2836], ["Ga", 0.5, 0.0, 0.2836], ["In", 0.75, 0.25, 0.2836], ["Ga", 0.5, 0.5, 0.2836], ["In", 0.75, 0.75, 0.2836], ["Sb", 0.1164, 0.375, 0.2364], ["Sb", 0.3836, 0.125, 0.2364], ["Sb", 0.1164, 0.875, 0.2364], ["Sb", 0.3836, 0.625, 0.2364], ["Sb", 0.6164, 0.375, 0.2364], ["Sb", 0.8836, 0.125, 0.2364], ["Sb", 0.6164, 0.875, 0.2364], ["Sb", 0.8836, 0.625, 0.2364], ["Ga", 0.0, 0.25, 0.1891], ["In", 0.25, 0.0, 0.1891], ["Ga", 0.0, 0.75, 0.1891], ["In", 0.25, 0.5, 0.1891], ["Ga", 0.5, 0.25, 0.1891], ["In", 0.75, 0.0, 0.1891], ["Ga", 0.5, 0.75, 0.1891], ["In", 0.75, 0.5, 0.1891], ["Sb", 0.1164, 0.125, 0.1418], ["Sb", 0.3836, 0.375, 0.1418], ["Sb", 0.1164, 0.625, 0.1418], ["Sb", 0.3836, 0.875, 0.1418], ["Sb", 0.6164, 0.125, 0.1418], ["Sb", 0.8836, 0.375, 0.1418], ["Sb", 0.6164, 0.625, 0.1418], ["Sb", 0.8836, 0.875, 0.1418], ["Ga", 0.9991, 0.0014, 0.0934], ["In", 0.2472, 0.2539, 0.0935], ["Ga", 0.988, 0.5174, 0.0973], ["In", 0.2444, 0.7515, 0.0913], ["Ga", 0.4985, 0.0015, 0.0994], ["In", 0.7449, 0.253, 0.0971], ["Ga", 0.4855, 0.5072, 0.095], ["In", 0.7525, 0.7514, 0.0945], ["Sb", 0.1071, 0.396, 0.0545], ["Sb", 0.3849, 0.1137, 0.0502], ["Sb", 0.1163, 0.8832, 0.0407], ["Sb", 0.3631, 0.6113, 0.0442], ["Sb", 0.6041, 0.3728, 0.0518], ["Sb", 0.875, 0.1293, 0.0501], ["Sb", 0.6083, 0.8777, 0.0549], ["Sb", 0.898, 0.6484, 0.0447], ["Ga", 0.9584, 0.2995, 0.0173], ["In", 0.2931, 0.9645, 0.9972], ["Ga", 0.0339, 0.7511, 0.985], ["In", 0.2043, 0.5054, 0.9918], ["Ga", 0.5345, 0.2103, 0.009], ["In", 0.7304, 0.0074, 0.0074], ["Ga", 0.4969, 0.7439, 0.012], ["In", 0.7591, 0.497, 0.0195], ["Al", 0.3704, 0.817, 0.9355], ["O", 0.0267, 0.5503, 0.8568], ["O", 0.5949, 0.7244, 0.6371], ["Al", 0.2103, 0.6467, 0.9232], ["O", 0.6309, 0.1892, 0.7355], ["O", 0.4213, 0.7726, 0.7916], ["O", 0.2755, 0.0872, 0.8802], ["Al", 0.2629, 0.0664, 0.7449], ["O", 0.221, 0.2205, 0.8169], ["O", 0.302, 0.2692, 0.6427], ["O", 0.506, 0.7635, 0.5623], ["O", 0.7261, 0.8434, 0.578], ["O", 0.9869, 0.2563, 0.7994], ["Al", 0.8822, 0.1591, 0.8152], ["Al", 0.4774, 0.1558, 0.5479], ["O", 0.9151, 0.4943, 0.913], ["Al", 0.4052, 0.0637, 0.8726], ["O", 0.604, 0.6642, 0.9926], ["Al", 0.564, 0.1364, 0.9322], ["O", 0.8222, 0.8927, 0.9788], ["Al", 0.5574, 0.9876, 0.8096], ["Al", 0.0957, 0.1701, 0.8035], ["Al", 0.5552, 0.913, 0.887], ["Al", 0.3039, 0.2588, 0.8564], ["O", 0.9375, 0.234, 0.709], ["Al", 0.8149, 0.7394, 0.6972], ["Al", 0.6521, 0.6141, 0.9492], ["O", 0.0078, 0.6605, 0.7842], ["Al", 0.6331, 0.7953, 0.543], ["Al", 0.6797, 0.8335, 0.6273], ["Al", 0.5666, 0.2239, 0.846], ["O", 0.2439, 0.11, 0.9601], ["O", 0.6713, 0.8999, 0.9203], ["O", 0.1326, 0.1684, 0.567], ["Al", 0.4895, 0.678, 0.6046], ["Ta", 0.1146, 0.6699, 0.8247], ["Al", 0.3955, 0.3922, 0.5262], ["Al", 0.6373, 0.3383, 0.5522], ["O", 0.5695, 0.0876, 0.5813], ["Al", 0.643, 0.0327, 0.5393], ["Al", 0.707, 0.5983, 0.7476], ["O", 0.7608, 0.2981, 0.6825], ["Al", 0.8251, 0.4174, 0.9403], ["O", 0.9783, 0.6467, 0.6218], ["O", 0.0506, 0.3373, 0.895], ["Al", 0.1488, 0.4741, 0.7604], ["O", 0.2733, 0.3009, 0.9048], ["O", 0.6303, 0.125, 0.9784], ["O", 0.5594, 0.1973, 0.657], ["Al", 0.6759, 0.609, 0.8669], ["Ta", 0.9903, 0.2283, 0.9232], ["Al", 0.7545, 0.951, 0.6845], ["O", 0.0075, 0.4545, 0.7566], ["O", 0.3588, 0.591, 0.8625], ["Al", 0.5097, 0.6747, 0.7947], ["Al", 0.5505, 0.0721, 0.6345], ["O", 0.7328, 0.4797, 0.8684], ["O", 0.671, 0.3294, 0.6017], ["O", 0.0311, 0.2429, 0.9747], ["O", 0.2705, 0.9156, 0.9354], ["Al", 0.9801, 0.5945, 0.7355], ["O", 0.2925, 0.4773, 0.5493], ["Al", 0.9256, 0.3698, 0.7819], ["O", 0.7234, 0.2408, 0.5339], ["Al", 0.2263, 0.6272, 0.6982], ["Ta", 0.889, 0.9121, 0.549], ["Al", 0.0026, 0.3285, 0.5868], ["O", 0.4683, 0.3243, 0.7648], ["O", 0.3826, 0.3814, 0.4738], ["O", 0.8091, 0.6506, 0.8464], ["O", 0.8359, 0.644, 0.7584], ["Al", 0.3823, 0.8076, 0.5422], ["O", 0.9378, 0.5882, 0.5391], ["Al", 0.096, 0.171, 0.7045], ["Al", 0.1963, 0.3753, 0.5591], ["Al", 0.8822, 0.7171, 0.8069], ["O", 0.8323, 0.1107, 0.7705], ["O", 0.7019, 0.4614, 0.5408], ["O", 0.8727, 0.9047, 0.8831], ["Al", 0.6053, 0.5628, 0.5421], ["O", 0.1676, 0.6933, 0.6575], ["O", 0.4654, 0.2233, 0.9548], ["Al", 0.323, 0.0019, 0.5962], ["O", 0.8323, 0.8536, 0.5047], ["Al", 0.7823, 0.9353, 0.8415], ["O", 0.7995, 0.837, 0.8038], ["O", 0.2033, 0.762, 0.8014], ["O", 0.4551, 0.5377, 0.7919], ["O", 0.1999, 0.5415, 0.8052], ["O", 0.9408, 0.478, 0.6781], ["O", 0.91, 0.4365, 0.5911], ["O", 0.9901, 0.765, 0.8425], ["O", 0.9794, 0.0092, 0.593], ["Al", 0.1915, 0.0217, 0.9129], ["Al", 0.3081, 0.8028, 0.7648], ["Al", 0.292, 0.1363, 0.6512], ["Al", 0.8977, 0.1581, 0.6567], ["O", 0.0827, 0.9336, 0.8938], ["Al", 0.2339, 0.6159, 0.6213], ["O", 0.8695, 0.3905, 0.9911], ["O", 0.7991, 0.2609, 0.8415], ["Al", 0.2108, 0.3682, 0.6529], ["O", 0.7795, 0.0415, 0.5484], ["Al", 0.8035, 0.1708, 0.5707], ["O", 0.6399, 0.1858, 0.8915], ["O", 0.9887, 0.0108, 0.5195], ["Al", 0.2267, 0.5965, 0.5332], ["O", 0.0702, 0.3802, 0.5385], ["Al", 0.0351, 0.8034, 0.89], ["O", 0.6627, 0.4879, 0.7752], ["Al", 0.0161, 0.1067, 0.5586], ["O", 0.5667, 0.6697, 0.8431], ["O", 0.6448, 0.93, 0.8465], ["O", 0.18, 0.1198, 0.4887], ["O", 0.7192, 0.6317, 0.695], ["Al", 0.4607, 0.6629, 0.8846], ["O", 0.0455, 0.8696, 0.6508], ["O", 0.3678, 0.1601, 0.7602], ["O", 0.5008, 0.4974, 0.5167], ["O", 0.4565, 0.9654, 0.8441], ["O", 0.2434, 0.5096, 0.6592], ["O", 0.1381, 0.3741, 0.6068], ["O", 0.6026, 0.4627, 0.6652], ["Al", 0.7823, 0.1818, 0.8845], ["O", 0.4158, 0.8442, 0.9842], ["O", 0.9508, 0.6997, 0.6984], ["O", 0.2318, 0.1163, 0.6967], ["Al", 0.3228, 0.2962, 0.7779], ["Ta", 0.779, 0.1997, 0.7319], ["O", 0.1348, 0.5723, 0.4965], ["O", 0.6039, 0.9372, 0.7667], ["O", 0.1453, 0.7142, 0.8846], ["O", 0.572, 0.5981, 0.9083], ["Ta", 0.8008, 0.8353, 0.9292], ["O", 0.2091, 0.038, 0.6232], ["Al", 0.5412, 0.4275, 0.7867], ["O", 0.4359, 0.2008, 0.8637], ["O", 0.5441, 0.0942, 0.5074], ["O", 0.7957, 0.8324, 0.6555], ["Ta", 0.6399, 0.322, 0.6544], ["O", 0.4079, 0.0566, 0.6348], ["Al", 0.6899, 0.8338, 0.7673], ["O", 0.8372, 0.2868, 0.921], ["O", 0.1232, 0.5767, 0.7261], ["O", 0.3591, 0.6574, 0.6107], ["O", 0.0263, 0.093, 0.6671], ["O", 0.801, 0.3221, 0.7654], ["Al", 0.6585, 0.5859, 0.6451], ["O", 0.4949, 0.0292, 0.9132], ["O", 0.2893, 0.9386, 0.7554], ["O", 0.1168, 0.3111, 0.6879], ["O", 0.3449, 0.3708, 0.8265], ["O", 0.1278, 0.1238, 0.7557], ["Al", 0.8782, 0.5307, 0.8606], ["O", 0.8015, 0.0708, 0.846], ["O", 0.9743, 0.8002, 0.5629], ["O", 0.3412, 0.6835, 0.9301], ["O", 0.3964, 0.8775, 0.4957], ["O", 0.629, 0.7047, 0.7668], ["O", 0.5587, 0.1309, 0.8064], ["O", 0.7984, 0.1445, 0.6202], ["O", 0.8903, 0.1097, 0.909], ["O", 0.7189, 0.4945, 0.9581], ["Ta", 0.3117, 0.2408, 0.9517], ["O", 0.3503, 0.0994, 0.5561], ["O", 0.3269, 0.8801, 0.5785], ["Al", 0.9812, 0.0266, 0.8807], ["Al", 0.8417, 0.4864, 0.549], ["O", 0.1521, 0.6745, 0.9722], ["O", 0.2814, 0.3419, 0.9876], ["O", 0.1645, 0.5133, 0.9276], ["O", 0.5693, 0.5693, 0.5925], ["O", 0.3053, 0.705, 0.5213], ["O", 0.7748, 0.5718, 0.6191], ["Al", 0.9812, 0.3464, 0.6798], ["O", 0.4731, 0.8051, 0.8998], ["O", 0.4998, 0.2974, 0.5463], ["O", 0.9652, 0.7778, 0.9361], ["Al", 0.0527, 0.4751, 0.8995], ["O", 0.608, 0.912, 0.5179], ["Al", 0.742, 0.3883, 0.8242], ["O", 0.6361, 0.9609, 0.6502], ["Al", 0.0359, 0.7383, 0.6575], ["Al", 0.0131, 0.6675, 0.5717], ["Al", 0.2348, 0.1585, 0.5345], ["O", 0.6654, 0.6762, 0.5192], ["O", 0.7492, 0.6963, 0.9256], ["Al", 0.0728, 0.9926, 0.6343], ["O", 0.6027, 0.3466, 0.826], ["O", 0.8069, 0.0767, 0.6921], ["O", 0.3014, 0.707, 0.7268], ["Al", 0.3362, 0.5123, 0.8218], ["O", 0.9607, 0.2765, 0.6346], ["O", 0.2393, 0.3775, 0.7525], ["Al", 0.8998, 0.531, 0.632], ["O", 0.2852, 0.2888, 0.5328], ["O", 0.8829, 0.4218, 0.5035], ["Al", 0.5096, 0.1906, 0.7607], ["O", 0.0822, 0.1176, 0.9091], ["O", 0.8699, 0.4479, 0.8187], ["O", 0.1515, 0.6282, 0.5768], ["O", 0.7639, 0.8533, 0.724], ["O", 0.9315, 0.2171, 0.5585], ["O", 0.0053, 0.0888, 0.8337]]}, "structure_after_r2scan": {"lattice_angstrom": [[12.697, 0.0, 0.0], [0.0, 12.697, 0.0], [0.0, 0.0, 33.575]], "sites_fractional": [["Ga", 0.0741, 0.035, 0.4639], ["In", 0.2746, 0.2617, 0.452], ["Ga", 0.0214, 0.4667, 0.5006], ["In", 0.285, 0.7579, 0.4631], ["Ga", 0.5142, 0.9366, 0.48], ["In", 0.8025, 0.2715, 0.4788], ["Ga", 0.4946, 0.4704, 0.4613], ["In", 0.759, 0.7334, 0.4703], ["Sb", 0.1047, 0.3768, 0.4271], ["Sb", 0.4107, 0.11, 0.4257], ["Sb", 0.1278, 0.8676, 0.4229], ["Sb", 0.3978, 0.6174, 0.4184], ["Sb", 0.6415, 0.3599, 0.4257], ["Sb", 0.9072, 0.1294, 0.4274], ["Sb", 0.6252, 0.859, 0.4212], ["Sb", 0.9055, 0.6092, 0.4301], ["Ga", 0.0063, 0.2555, 0.376], ["In", 0.2595, 0.0077, 0.3786], ["Ga", 0.9912, 0.7435, 0.3788], ["In", 0.243, 0.4946, 0.3791], ["Ga", 0.5051, 0.2479, 0.3785], ["In", 0.7566, 0.005, 0.3805], ["Ga", 0.5033, 0.7507, 0.3738], ["In", 0.7588, 0.5082, 0.3801], ["Sb", 0.1164, 0.125, 0.3309], ["Sb", 0.3836, 0.375, 0.3309], ["Sb", 0.1164, 0.625, 0.3309], ["Sb", 0.3836, 0.875, 0.3309], ["Sb", 0.6164, 0.125, 0.3309], ["Sb", 0.8836, 0.375, 0.3309], ["Sb", 0.6164, 0.625, 0.3309], ["Sb", 0.8836, 0.875, 0.3309], ["Ga", 0.0, 0.0, 0.2836], ["In", 0.25, 0.25, 0.2836], ["Ga", 0.0, 0.5, 0.2836], ["In", 0.25, 0.75, 0.2836], ["Ga", 0.5, 0.0, 0.2836], ["In", 0.75, 0.25, 0.2836], ["Ga", 0.5, 0.5, 0.2836], ["In", 0.75, 0.75, 0.2836], ["Sb", 0.1164, 0.375, 0.2364], ["Sb", 0.3836, 0.125, 0.2364], ["Sb", 0.1164, 0.875, 0.2364], ["Sb", 0.3836, 0.625, 0.2364], ["Sb", 0.6164, 0.375, 0.2364], ["Sb", 0.8836, 0.125, 0.2364], ["Sb", 0.6164, 0.875, 0.2364], ["Sb", 0.8836, 0.625, 0.2364], ["Ga", 0.0, 0.25, 0.1891], ["In", 0.25, 0.0, 0.1891], ["Ga", 0.0, 0.75, 0.1891], ["In", 0.25, 0.5, 0.1891], ["Ga", 0.5, 0.25, 0.1891], ["In", 0.75, 0.0, 0.1891], ["Ga", 0.5, 0.75, 0.1891], ["In", 0.75, 0.5, 0.1891], ["Sb", 0.1164, 0.125, 0.1418], ["Sb", 0.3836, 0.375, 0.1418], ["Sb", 0.1164, 0.625, 0.1418], ["Sb", 0.3836, 0.875, 0.1418], ["Sb", 0.6164, 0.125, 0.1418], ["Sb", 0.8836, 0.375, 0.1418], ["Sb", 0.6164, 0.625, 0.1418], ["Sb", 0.8836, 0.875, 0.1418], ["Ga", 0.0008, 0.9997, 0.0929], ["In", 0.2466, 0.2546, 0.0934], ["Ga", 0.9891, 0.5171, 0.0969], ["In", 0.2435, 0.7504, 0.0912], ["Ga", 0.4967, 0.0036, 0.0992], ["In", 0.7462, 0.2507, 0.0962], ["Ga", 0.485, 0.5063, 0.0945], ["In", 0.751, 0.7535, 0.0946], ["Sb", 0.1051, 0.3946, 0.0531], ["Sb", 0.3817, 0.114, 0.0489], ["Sb", 0.1112, 0.8773, 0.0398], ["Sb", 0.3617, 0.61, 0.0431], ["Sb", 0.6014, 0.3689, 0.0504], ["Sb", 0.8769, 0.127, 0.0476], ["Sb", 0.6067, 0.8795, 0.0547], ["Sb", 0.8944, 0.6464, 0.0438], ["Ga", 0.9573, 0.2982, 0.0145], ["In", 0.2863, 0.9636, 0.9977], ["Ga", 0.0234, 0.7407, 0.9848], ["In", 0.2022, 0.5035, 0.9906], ["Ga", 0.5302, 0.2085, 0.007], ["In", 0.727, 0.0078, 0.0066], ["Ga", 0.494, 0.7475, 0.0122], ["In", 0.7569, 0.493, 0.0194], ["Al", 0.3642, 0.8175, 0.9358], ["O", 0.022, 0.5528, 0.8549], ["O", 0.5716, 0.7049, 0.6406], ["Al", 0.2063, 0.6454, 0.9226], ["O", 0.6257, 0.2026, 0.7326], ["O", 0.4212, 0.7702, 0.7885], ["O", 0.2674, 0.0801, 0.8784], ["Al", 0.2586, 0.0648, 0.7438], ["O", 0.2162, 0.2206, 0.8154], ["O", 0.295, 0.2567, 0.64], ["O", 0.4889, 0.7251, 0.5603], ["O", 0.6537, 0.8552, 0.5838], ["O", 0.9806, 0.256, 0.798], ["Al", 0.8757, 0.1596, 0.8142], ["Al", 0.4895, 0.1285, 0.5481], ["O", 0.9148, 0.4939, 0.9121], ["Al", 0.3967, 0.0596, 0.8702], ["O", 0.6032, 0.6717, 0.9922], ["Al", 0.5573, 0.1318, 0.9306], ["O", 0.8102, 0.8886, 0.9762], ["Al", 0.5538, 0.9876, 0.807], ["Al", 0.0902, 0.1695, 0.8025], ["Al", 0.5471, 0.9104, 0.8843], ["Al", 0.2983, 0.2591, 0.8551], ["O", 0.9362, 0.217, 0.706], ["Al", 0.8034, 0.728, 0.6953], ["Al", 0.6415, 0.6107, 0.9496], ["O", 0.0077, 0.6736, 0.7842], ["Al", 0.6138, 0.7667, 0.5459], ["Al", 0.6433, 0.8233, 0.6343], ["Al", 0.56, 0.22, 0.845], ["O", 0.2365, 0.1086, 0.9593], ["O", 0.6626, 0.8939, 0.9177], ["O", 0.1474, 0.1726, 0.5612], ["Al", 0.4754, 0.651, 0.606], ["Ta", 0.1145, 0.6751, 0.8251], ["Al", 0.397, 0.3745, 0.5249], ["Al", 0.6391, 0.3146, 0.5531], ["O", 0.5718, 0.0639, 0.5853], ["Al", 0.6469, 0.9752, 0.5502], ["Al", 0.7068, 0.5925, 0.7517], ["O", 0.7626, 0.2763, 0.6759], ["Al", 0.821, 0.4197, 0.9391], ["O", 0.9675, 0.6359, 0.6183], ["O", 0.0462, 0.338, 0.888], ["Al", 0.1429, 0.4764, 0.7608], ["O", 0.2678, 0.2965, 0.9038], ["O", 0.6243, 0.1209, 0.9766], ["O", 0.5452, 0.1833, 0.6593], ["Al", 0.6747, 0.6181, 0.8715], ["Ta", 0.9866, 0.2347, 0.9195], ["Al", 0.7441, 0.9404, 0.6858], ["O", 0.0018, 0.4612, 0.7593], ["O", 0.3505, 0.5953, 0.8621], ["Al", 0.5092, 0.675, 0.7974], ["Al", 0.5398, 0.0587, 0.6377], ["O", 0.7285, 0.4858, 0.8713], ["O", 0.6495, 0.3128, 0.604], ["O", 0.0329, 0.2589, 0.9697], ["O", 0.2626, 0.914, 0.9359], ["Al", 0.9749, 0.6002, 0.7389], ["O", 0.287, 0.4506, 0.5483], ["Al", 0.9192, 0.372, 0.7822], ["O", 0.7294, 0.2209, 0.5351], ["Al", 0.2177, 0.6245, 0.6972], ["Ta", 0.9175, 0.9103, 0.5418], ["Al", 0.9954, 0.3205, 0.5858], ["O", 0.4626, 0.3268, 0.7656], ["O", 0.3853, 0.3787, 0.4718], ["O", 0.8081, 0.6522, 0.8462], ["O", 0.8365, 0.6379, 0.7605], ["Al", 0.3715, 0.7842, 0.5423], ["O", 0.934, 0.5742, 0.5351], ["Al", 0.087, 0.1582, 0.7032], ["Al", 0.1919, 0.3395, 0.5572], ["Al", 0.882, 0.7209, 0.8082], ["O", 0.825, 0.1096, 0.7699], ["O", 0.702, 0.4394, 0.5418], ["O", 0.8629, 0.9041, 0.8834], ["Al", 0.6058, 0.5403, 0.5467], ["O", 0.156, 0.6794, 0.6549], ["O", 0.4595, 0.2191, 0.953], ["Al", 0.3212, 0.9869, 0.5954], ["O", 0.8504, 0.8488, 0.5001], ["Al", 0.7772, 0.937, 0.8413], ["O", 0.7981, 0.8388, 0.8039], ["O", 0.2046, 0.7632, 0.8008], ["O", 0.453, 0.5391, 0.7937], ["O", 0.1962, 0.5445, 0.805], ["O", 0.9382, 0.4602, 0.6732], ["O", 0.901, 0.4265, 0.5884], ["O", 0.9885, 0.7701, 0.8432], ["O", 0.9964, 0.0005, 0.5872], ["Al", 0.1857, 0.022, 0.9138], ["Al", 0.307, 0.8013, 0.7628], ["Al", 0.2841, 0.1245, 0.6495], ["Al", 0.8921, 0.1429, 0.6557], ["O", 0.0744, 0.9344, 0.8958], ["Al", 0.2193, 0.5938, 0.6206], ["O", 0.8656, 0.3893, 0.9897], ["O", 0.7876, 0.2619, 0.839], ["Al", 0.2036, 0.3551, 0.6516], ["O", 0.7882, 0.0075, 0.5495], ["Al", 0.8094, 0.1433, 0.5688], ["O", 0.6334, 0.182, 0.8901], ["O", 0.0087, 0.0101, 0.5145], ["Al", 0.222, 0.5711, 0.5329], ["O", 0.0659, 0.3636, 0.5368], ["Al", 0.03, 0.8035, 0.8914], ["O", 0.6621, 0.4819, 0.7802], ["Al", 0.032, 0.1049, 0.5559], ["O", 0.5639, 0.6737, 0.8461], ["O", 0.6396, 0.931, 0.8446], ["O", 0.1917, 0.1027, 0.484], ["O", 0.7084, 0.6214, 0.6987], ["Al", 0.4525, 0.662, 0.8867], ["O", 0.0348, 0.8563, 0.6469], ["O", 0.3624, 0.1627, 0.7572], ["O", 0.5017, 0.4808, 0.5189], ["O", 0.4515, 0.9645, 0.8408], ["O", 0.2318, 0.4951, 0.6596], ["O", 0.1316, 0.3589, 0.605], ["O", 0.5961, 0.4462, 0.6698], ["Al", 0.7761, 0.1835, 0.8831], ["O", 0.4111, 0.8458, 0.9841], ["O", 0.9396, 0.6889, 0.6962], ["O", 0.2234, 0.1033, 0.6947], ["Al", 0.3164, 0.2976, 0.777], ["Ta", 0.7772, 0.1965, 0.7298], ["O", 0.1344, 0.5526, 0.4941], ["O", 0.6048, 0.9352, 0.7649], ["O", 0.1419, 0.7166, 0.8846], ["O", 0.557, 0.5916, 0.9106], ["Ta", 0.7912, 0.83, 0.9271], ["O", 0.204, 0.0273, 0.6198], ["Al", 0.5354, 0.4268, 0.7895], ["O", 0.4279, 0.1967, 0.8607], ["O", 0.5557, 0.0504, 0.5128], ["O", 0.7713, 0.8191, 0.6544], ["Ta", 0.6296, 0.3056, 0.6574], ["O", 0.399, 0.0429, 0.6349], ["Al", 0.6891, 0.8301, 0.7679], ["O", 0.8327, 0.2909, 0.918], ["O", 0.116, 0.5789, 0.7266], ["O", 0.3448, 0.6327, 0.6095], ["O", 0.0214, 0.077, 0.6652], ["O", 0.8083, 0.3231, 0.7567], ["Al", 0.6473, 0.5692, 0.6492], ["O", 0.488, 0.0264, 0.9104], ["O", 0.2875, 0.937, 0.7538], ["O", 0.111, 0.2963, 0.686], ["O", 0.3373, 0.373, 0.826], ["O", 0.1231, 0.1198, 0.7549], ["Al", 0.8747, 0.5325, 0.8604], ["O", 0.7963, 0.072, 0.8453], ["O", 0.9847, 0.7885, 0.5586], ["O", 0.3364, 0.6829, 0.9308], ["O", 0.3987, 0.8543, 0.4962], ["O", 0.6303, 0.7007, 0.7701], ["O", 0.5553, 0.1314, 0.8035], ["O", 0.8014, 0.117, 0.6179], ["O", 0.8858, 0.1137, 0.9075], ["O", 0.7159, 0.4961, 0.9581], ["Ta", 0.3063, 0.2384, 0.951], ["O", 0.3567, 0.0796, 0.5545], ["O", 0.3262, 0.8641, 0.5784], ["Al", 0.9787, 0.0305, 0.8808], ["Al", 0.8411, 0.4707, 0.544], ["O", 0.1443, 0.6695, 0.971], ["O", 0.2785, 0.3425, 0.9859], ["O", 0.1627, 0.511, 0.9251], ["O", 0.5642, 0.5475, 0.5964], ["O", 0.2915, 0.6869, 0.5205], ["O", 0.7648, 0.5651, 0.624], ["Al", 0.9762, 0.3308, 0.6766], ["O", 0.4633, 0.8057, 0.8987], ["O", 0.5042, 0.2715, 0.5424], ["O", 0.9562, 0.771, 0.9356], ["Al", 0.0508, 0.4747, 0.8968], ["O", 0.6224, 0.8704, 0.513], ["Al", 0.73, 0.3958, 0.8284], ["O", 0.6159, 0.9498, 0.6585], ["Al", 0.0245, 0.725, 0.6547], ["Al", 0.0083, 0.6522, 0.5685], ["Al", 0.249, 0.139, 0.5293], ["O", 0.6712, 0.6539, 0.5257], ["O", 0.733, 0.6896, 0.9194], ["Al", 0.0711, 0.9792, 0.6327], ["O", 0.593, 0.3473, 0.8292], ["O", 0.7998, 0.065, 0.692], ["O", 0.2936, 0.7082, 0.7239], ["Al", 0.3312, 0.5143, 0.822], ["O", 0.9547, 0.2607, 0.6317], ["O", 0.233, 0.38, 0.7518], ["Al", 0.8902, 0.5194, 0.6303], ["O", 0.2915, 0.2703, 0.5253], ["O", 0.8811, 0.4053, 0.4994], ["Al", 0.5046, 0.1949, 0.7585], ["O", 0.0772, 0.1203, 0.9077], ["O", 0.8602, 0.4454, 0.8195], ["O", 0.1425, 0.6049, 0.5752], ["O", 0.7633, 0.8421, 0.7242], ["O", 0.9343, 0.2012, 0.5564], ["O", 0.9998, 0.0887, 0.8328]]}, "definitions": "The barrier for holes is the channel's valence edge less the insulator's, and that for electrons is the insulator's conduction edge less the channel's. By our own rule, the glass's valence edge passes over one filled level for every 20 anions, which in oxides usually puts it 0.2 to 0.7 eV under the highest, and with nitrogen can put it further. Its conduction edge passes over up to as many empty levels that are spread over fewer than ten atoms.", "notes_on_the_results": {"caveats": ["The channel has next to no gap in this calculation, and any that the real one has would lower the barrier for electrons."]}, "run_times": ["r²SCAN and HSE06 on the channel's crystal in our DFT code (8 atoms): 296 s on 16 vCPUs (Intel Xeon).", "melt, quench and vibrations of the glass with PET-MAD, 6 runs (120 atoms): 1,662 to 2,682 s each on 4 vCPUs (AMD EPYC).", "r²SCAN relaxation of the glass in our DFT code, 6 runs (120 atoms): 97 to 299 s each on 16 vCPUs (AMD EPYC, Intel Xeon).", "levels of the glass in our DFT code, once with HSE06 and twice with dielectric-dependent PBE0, 6 runs (120 atoms): 149 to 371 s each on 16 vCPUs (AMD EPYC, Intel Xeon).", "melt and quench of the insulator on the channel with PET-MAD, 10 runs (292 atoms): 1,198 to 2,751 s each on 16 vCPUs (AMD EPYC).", "r²SCAN relaxation of the stack in our DFT code, 10 runs (292 atoms): 301 to 688 s each on 16 vCPUs (AMD EPYC, Intel Xeon)."]}